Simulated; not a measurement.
{"formula": "Y3MnAlS7", "space_group": "P6_3", "property": "band gap", "method": {"name": "HSE06, without phonons or spin–orbit coupling", "program": "dft", "known_error": "In our tests on eight chalcogenides of divalent manganese, HSE06 missed the measured gap by 0.3 eV on average, and was about 1 eV too narrow in the one oxide."}, "notes": ["HSE06's band edges were sought on its k-mesh, at points where the ground state's bands lie at or near their edges, and where its own levels pointed to a narrower gap. So a place that symmetry doesn't fix is usually taken from those bands, and is only rough.", "Excitations within a partly filled d shell can absorb light far below this gap.", "Coordinates of k are in the reciprocal axes of the conventional cell.", "The remaining notes are on the crystal's structure and ground state.", "r²SCAN can choose the wrong magnetic order, or give one to a crystal that really has none."], "values": {"band_gap_eV": 2.84, "gap_type": "indirect", "valence_top_at": "near k = (0, 0, 0.48)", "conduction_bottom_at": "near k = (0.3, 0.35, 0.4)", "least_direct_gap_eV": 2.97, "least_direct_gap_at": "near k = (0.3, 0.14, 0.41)"}, "structure": {"cell": {"a": 9.683, "c": 6.148}, "sites": [["Y", "6c", 0.1514, 0.3799, 0], ["Mn", "2a", 0, 0, 0.3217], ["Al", "2b", "1/3", "2/3", 0.4241], ["S", "2b", "1/3", "2/3", 0.7875], ["S", "6c", 0.0934, 0.5733, 0.2679], ["S", "6c", 0.1043, 0.2425, 0.5876]], "relaxed_in": "r²SCAN", "starting_structure": "a calculated one from the Materials Project"}, "ground_state": {"method": "r²SCAN", "program": "dft", "energy_above_hull_meV_per_atom": 12, "band_gap_eV": 1.82, "magnetic_order": "antiferromagnetic"}, "run_times": {"this_property": ["HSE06 single point with band energies (24 atoms, 36 k-points, bands at 3 k-points, spin-polarised): 2.5 min on 16 vCPUs (AMD EPYC)."]}}